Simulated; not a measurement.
{"material": "amorphous SiO₂/largely crystalline HfO₂ with an oxide layer of 75% Na and 25% Li", "family": "dipole layers between amorphous silica and largely crystalline hafnia", "design": {"dopant": "Li", "codopant": "Na", "share": 75}, "added_cations_1e14_per_cm2": {"Li": 1.81, "Na": 5.44}, "method": "Learned potentials made this structure. NEP89 quenched the two films, and PET-MAD relaxed them, and then, with every mass set to 25 u, melted the middle of the stack at 5000 K, held it at 3200 K for 4.5 ps, cooled it to 1400 K in 9 ps and then to 100 K, and relaxed it. r²SCAN at 500 eV (PAW, Γ point, dipole correction) then relaxed it for up to 12 steps, towards 0.12 eV/Å. Atoms tagged 0 stayed where the potentials put them, and those tagged 2 moved as one body. The undoped stacks' and crystalline oxides' values were calculated beforehand in the DFT code, with the same PAW files. A threshold shift is the vacuum step of a blank, which is the same stack with a layer of HfO₂, less this stack's.", "check_against_measurements": "This method missed its check: for six elements, differences between mean shifts were 0.32 V off, where 0.25 was allowed and predicting no change gives 0.44. That supports a large change's direction, and not its size. The other quantities are unchecked. No measured shift was compared for Li. No measured shift was compared for Na.", "limits": "There is no silicon channel, gate metal or fixed charge, and the layer was put at the interface by hand. The potentials have no explicit long-range electrostatics. PET-MAD's energies favour large dipoles more than r²SCAN's do, so it probably exaggerates differences between layers. The slab's free faces can set its gap. The melt's height is fixed by an assumed volume for each oxide, which the added thickness mostly repeats.", "note": "This is one small glass. Its step scatters from glass to glass by 0.6 to 1.2 V, depending on the layer, so only the mean of many is a prediction. A state's shares are as the DFT code divides it among the atoms, and another division would give other shares.", "zero_of_the_shifts": "The blank only adds HfO₂ to HfO₂, which should shift nothing, yet its vacuum step lies 0.26 ± 0.05 V from that of the stack with no layer, for an unknown cause. So the zero of these shifts is unsure by about that much, and those from the blank were mostly more negative than the measured ones.", "threshold_shift_of_all_cells_V": {"mean": -1.454, "standard_error": 0.088, "cells": 125, "mean_from_the_stack_with_no_layer": -1.189}, "r2SCAN": {"vacuum_step_hafnia_less_silica_eV": 0.488, "slab_gap_eV": 3.084, "highest_filled_state_shares": {"Si": 0.01, "O": 0.93, "Hf": 0.05, "Na": 0.01, "Li": 0.0}, "lowest_empty_state_shares": {"Si": 0.33, "O": 0.64, "Hf": 0.0, "Na": 0.03, "Li": 0.0}, "threshold_shift_V": -2.51, "largest_force_left_eV_per_angstrom": 0.09, "dopants": {"Li": {"effective_coordination_number": 3.17, "oxygen_bond_angstrom": 1.983, "share_of_its_oxygens_on_Si": 0.86, "share_of_its_oxygens_on_Hf": 0.43}, "Na": {"effective_coordination_number": 4.08, "oxygen_bond_angstrom": 2.358, "share_of_its_oxygens_on_Si": 0.65, "share_of_its_oxygens_on_Hf": 0.5}}, "Si_O_Si_bridges": 41, "oxygens_on_one_Si": 13, "O_O_bonds": 0}, "structure_from_the_learned_potentials": {"cell_angstrom": [10.5, 10.5, 28.0], "elements": "Si O Si O Si O Si Si O O O Si O Si O O O Si O O O O Si O Si O O O O Si O O O O O O Si Si Si Si Si O O O O O Si O O O O O O O O O Si O O O Si Si O O O Si O Si O O Si Si O O Hf Hf O O Hf O Hf O O O O Hf Hf O Hf O Hf O O Hf O O O O O Hf O Hf O O O O Hf O O O O Hf O O Hf O O Hf Hf O O Hf O Hf Hf O Hf O O O Hf O O O Hf O O O O O O Hf Hf O O Na O Li Na O O Na Li Na Na Na", "tags": "010100001111110111111101100110010010111010000111100000100001010011010010121221122121122112221112211121211111221211112211122212121221221222121222111111111111", "positions_angstrom": [[3.743, 9.258, 7.276], [5.346, 4.553, 10.394], [0.996, 9.025, 6.435], [8.666, 0.113, 10.456], [5.669, 6.847, 7.442], [3.729, 0.395, 7.49], [1.188, 6.043, 6.115], [9.689, 3.949, 5.884], [7.737, 9.557, 12.792], [0.154, 5.375, 15.292], [2.243, 10.012, 12.433], [8.588, 0.236, 8.862], [1.385, 7.735, 10.468], [1.76, 4.327, 10.551], [6.398, 7.084, 8.868], [0.033, 8.095, 15.184], [5.197, 0.966, 15.168], [7.229, 5.496, 14.075], [0.275, 4.538, 9.907], [0.461, 1.301, 12.146], [6.491, 6.174, 12.833], [4.834, 9.127, 12.565], [3.985, 4.706, 6.237], [2.39, 2.065, 13.94], [4.557, 10.0, 15.452], [5.349, 4.508, 5.311], [6.988, 3.467, 7.145], [0.329, 3.636, 13.245], [2.72, 7.559, 12.852], [10.188, 5.199, 8.55], [9.614, 4.097, 7.511], [10.268, 9.314, 11.923], [8.946, 6.193, 8.834], [3.477, 3.138, 6.475], [2.146, 5.566, 11.497], [4.702, 2.614, 8.557], [10.105, 6.707, 14.46], [8.673, 9.351, 11.552], [4.377, 3.928, 9.396], [4.295, 1.884, 7.172], [1.384, 2.512, 12.81], [2.595, 9.152, 6.127], [4.532, 5.652, 7.487], [8.241, 4.316, 5.179], [0.747, 9.041, 8.046], [2.83, 4.29, 9.295], [1.493, 6.982, 11.959], [8.329, 9.096, 8.373], [0.2, 6.735, 12.888], [8.18, 1.117, 6.14], [0.695, 7.567, 5.768], [9.844, 1.242, 8.15], [0.072, 10.287, 5.947], [0.232, 5.026, 5.298], [1.46, 10.308, 10.054], [2.716, 5.594, 5.712], [6.854, 4.629, 5.993], [5.634, 1.477, 6.36], [7.288, 1.22, 8.551], [7.979, 4.06, 13.726], [9.772, 1.103, 6.498], [0.942, 10.394, 11.594], [5.046, 8.304, 6.94], [3.22, 8.6, 8.669], [8.258, 7.976, 10.689], [8.014, 7.605, 9.134], [6.85, 6.189, 6.503], [1.726, 8.876, 9.342], [0.929, 5.877, 7.726], [10.278, 2.436, 5.7], [3.362, 9.055, 13.088], [7.044, 1.832, 7.055], [5.55, 8.732, 15.451], [3.148, 3.142, 20.809], [5.718, 1.48, 17.396], [1.9, 6.634, 22.395], [6.003, 4.889, 22.819], [8.486, 6.542, 14.424], [2.879, 10.34, 18.661], [0.753, 4.885, 22.821], [1.9, 3.136, 22.395], [9.23, 9.982, 17.067], [8.398, 3.136, 20.809], [6.965, 8.422, 19.05], [1.948, 4.596, 18.195], [9.812, 8.384, 21.291], [7.15, 3.137, 22.396], [1.926, 1.591, 18.49], [3.161, 3.104, 18.684], [0.755, 8.385, 22.815], [4.562, 8.388, 21.291], [5.677, 10.138, 21.005], [4.357, 4.853, 19.173], [5.763, 4.896, 17.164], [7.04, 1.503, 18.945], [0.755, 1.387, 22.818], [8.397, 6.64, 20.808], [9.501, 1.412, 19.164], [9.331, 6.685, 17.218], [5.585, 8.318, 17.492], [3.196, 4.89, 22.767], [8.072, 6.687, 18.76], [0.426, 6.633, 21.005], [4.12, 10.208, 17.048], [4.038, 8.378, 19.041], [1.494, 9.682, 17.491], [8.143, 10.21, 18.724], [6.742, 6.741, 17.221], [0.428, 3.137, 21.005], [3.146, 10.136, 20.807], [9.723, 1.502, 14.908], [9.812, 4.885, 21.292], [1.334, 6.973, 17.859], [4.323, 3.133, 17.018], [9.565, 3.368, 14.759], [9.56, 8.414, 19.17], [8.447, 1.39, 22.767], [1.899, 10.135, 22.392], [10.482, 8.449, 17.229], [4.417, 1.365, 19.101], [6.194, 5.128, 15.264], [9.813, 1.387, 21.291], [6.004, 1.387, 22.82], [7.148, 6.638, 22.394], [8.318, 3.108, 18.605], [3.197, 8.387, 22.766], [3.073, 6.453, 18.648], [3.196, 1.389, 22.76], [7.104, 4.83, 18.768], [8.444, 4.888, 22.764], [4.562, 4.888, 21.292], [9.633, 4.904, 19.164], [8.448, 8.387, 22.767], [8.396, 10.138, 20.81], [0.18, 5.203, 17.406], [5.676, 3.137, 21.006], [3.147, 6.637, 20.808], [6.005, 8.39, 22.818], [6.634, 10.172, 17.295], [0.424, 10.136, 21.005], [6.932, 3.044, 16.98], [4.564, 1.387, 21.289], [7.15, 10.137, 22.396], [5.676, 6.639, 21.004], [3.212, 9.565, 14.647], [4.504, 6.161, 11.988], [2.108, 3.019, 11.387], [3.797, 2.38, 15.04], [0.135, 1.291, 17.181], [4.283, 6.524, 17.128], [9.658, 3.482, 16.94], [6.028, 0.526, 12.886], [6.401, 8.136, 13.14], [8.287, 10.1, 15.023], [7.419, 4.779, 11.316], [1.076, 0.069, 14.617]]}, "structure_after_r2SCAN": {"cell_angstrom": [10.5, 10.5, 28.0], "elements": "Si O Si O Si O Si Si O O O Si O Si O O O Si O O O O Si O Si O O O O Si O O O O O O Si Si Si Si Si O O O O O Si O O O O O O O O O Si O O O Si Si O O O Si O Si O O Si Si O O Hf Hf O O Hf O Hf O O O O Hf Hf O Hf O Hf O O Hf O O O O O Hf O Hf O O O O Hf O O O O Hf O O Hf O O Hf Hf O O Hf O Hf Hf O Hf O O O Hf O O O Hf O O O O O O Hf Hf O O Na O Li Na O O Na Li Na Na Na", "tags": "010100001111110111111101100110010010111010000111100000100001010011010010121221122121122112221112211121211111221211112211122212121221221222121222111111111111", "positions_angstrom": [[3.743, 9.258, 7.276], [5.345, 4.423, 10.507], [0.996, 9.025, 6.435], [8.674, 0.141, 10.44], [5.669, 6.847, 7.442], [3.729, 0.395, 7.49], [1.188, 6.043, 6.115], [9.689, 3.949, 5.884], [7.809, 9.621, 12.783], [0.38, 5.503, 15.157], [2.308, 10.044, 12.388], [8.588, 0.233, 8.855], [1.411, 7.758, 10.436], [1.805, 4.364, 10.521], [6.398, 7.084, 8.868], [0.256, 8.226, 15.041], [5.396, 1.094, 14.916], [7.401, 5.634, 13.964], [0.304, 4.545, 9.896], [0.554, 1.367, 12.093], [6.672, 6.314, 12.719], [4.918, 9.187, 12.402], [3.985, 4.706, 6.237], [2.532, 2.142, 13.857], [4.788, 10.139, 15.279], [5.349, 4.508, 5.311], [6.988, 3.467, 7.145], [0.491, 3.75, 13.111], [2.83, 7.606, 12.788], [10.188, 5.199, 8.55], [9.614, 4.097, 7.511], [10.323, 9.377, 11.869], [8.946, 6.193, 8.834], [3.477, 3.138, 6.475], [2.234, 5.602, 11.442], [4.702, 2.614, 8.557], [10.265, 6.831, 14.385], [8.725, 9.383, 11.54], [4.363, 3.868, 9.477], [4.295, 1.884, 7.172], [1.5, 2.567, 12.742], [2.595, 9.152, 6.127], [4.532, 5.652, 7.487], [8.241, 4.316, 5.179], [0.747, 9.041, 8.046], [2.861, 4.339, 9.243], [1.593, 7.02, 11.915], [8.318, 9.106, 8.35], [0.277, 6.809, 12.793], [8.18, 1.117, 6.14], [0.695, 7.567, 5.768], [9.844, 1.242, 8.15], [0.072, 10.287, 5.947], [0.232, 5.026, 5.298], [1.504, 10.349, 10.015], [2.716, 5.594, 5.712], [6.854, 4.629, 5.993], [5.634, 1.477, 6.36], [7.288, 1.22, 8.551], [8.144, 4.198, 13.586], [9.772, 1.103, 6.498], [1.005, 10.444, 11.566], [5.046, 8.304, 6.94], [3.22, 8.6, 8.669], [8.313, 8.014, 10.669], [8.02, 7.617, 9.139], [6.85, 6.189, 6.503], [1.739, 8.902, 9.336], [0.929, 5.877, 7.726], [10.278, 2.436, 5.7], [3.474, 9.113, 13.003], [7.044, 1.832, 7.055], [5.795, 8.878, 15.254], [3.46, 3.312, 20.64], [6.021, 1.636, 17.228], [2.212, 6.804, 22.227], [6.315, 5.059, 22.65], [8.648, 6.656, 14.381], [3.188, 10.502, 18.504], [1.065, 5.055, 22.653], [2.212, 3.306, 22.226], [9.561, 10.16, 16.904], [8.71, 3.306, 20.641], [7.258, 8.599, 18.861], [2.267, 4.758, 18.008], [10.124, 8.554, 21.122], [7.462, 3.307, 22.227], [2.233, 1.746, 18.33], [3.458, 3.257, 18.522], [1.068, 8.555, 22.647], [4.874, 8.558, 21.122], [5.989, 10.308, 20.837], [4.673, 5.016, 18.981], [6.033, 5.046, 17.056], [7.332, 1.656, 18.766], [1.067, 1.557, 22.65], [8.709, 6.81, 20.64], [9.8, 1.58, 18.996], [9.628, 6.842, 17.069], [5.881, 8.47, 17.32], [3.508, 5.06, 22.599], [8.365, 6.848, 18.599], [0.738, 6.803, 20.837], [4.43, 10.378, 16.883], [4.351, 8.548, 18.869], [1.823, 9.821, 17.324], [8.453, 10.376, 18.548], [7.029, 6.884, 17.06], [0.74, 3.307, 20.836], [3.458, 10.306, 20.639], [9.916, 1.674, 14.768], [10.125, 5.055, 21.124], [1.625, 7.122, 17.704], [4.61, 3.265, 16.845], [9.729, 3.528, 14.657], [9.86, 8.585, 18.999], [8.759, 1.56, 22.598], [2.211, 10.305, 22.224], [10.783, 8.61, 17.093], [4.727, 1.526, 18.928], [6.342, 5.264, 15.122], [10.125, 1.557, 21.123], [6.316, 1.557, 22.652], [7.46, 6.808, 22.226], [8.619, 3.267, 18.452], [3.509, 8.557, 22.597], [3.368, 6.622, 18.483], [3.508, 1.559, 22.592], [7.405, 4.988, 18.622], [8.756, 5.058, 22.595], [4.874, 5.058, 21.123], [9.941, 5.063, 19.0], [8.76, 8.557, 22.599], [8.708, 10.308, 20.641], [0.483, 5.357, 17.27], [5.988, 3.307, 20.838], [3.459, 6.807, 20.64], [6.317, 8.56, 22.649], [6.957, 10.338, 17.07], [0.736, 10.306, 20.837], [7.232, 3.212, 16.81], [4.876, 1.557, 21.121], [7.462, 10.307, 22.228], [5.988, 6.809, 20.835], [3.41, 9.646, 14.554], [4.623, 6.184, 12.035], [2.228, 3.034, 11.291], [4.005, 2.51, 14.92], [0.438, 1.471, 17.045], [4.571, 6.71, 16.97], [9.951, 3.628, 16.8], [6.118, 0.594, 12.698], [6.458, 8.261, 13.23], [8.444, 10.313, 14.944], [7.497, 4.743, 11.323], [1.273, 0.17, 14.596]]}, "run_times": ["melt and quench of 2 cells with the learned potential PET-MAD, 64 runs (156 atoms): 2,071 to 7,393 s each on 4 vCPUs (AMD EPYC, Intel Xeon).", "r²SCAN relaxation, 126 runs (156 atoms): 105 to 1,042 s each on 16 vCPUs (AMD EPYC, Intel Xeon).", "HSE06 single point, 4 runs (156 atoms): 309 to 415 s each on 16 vCPUs (AMD EPYC)."]}